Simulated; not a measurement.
{"formula": "Mg2GaSbN4", "space_group": "Pmn2_1", "property": "point defect", "of": {"defect": "Fe on Mg's site"}, "method": {"name": "HSE06 supercell at one k-point, with the atoms held where r²SCAN left them after a search in PBEsol, and corrected for its size", "program": "VASP 6.6.1, with our DFT code for the band gap and the permittivities, and pydefect 0.10.1 for the correction", "known_error": "Twelve levels of V to Ni in five semiconductors, none an oxide or halide, lay 0.2 eV too near the valence band on average and up to 0.75."}, "notes": ["Charges from +4 to −2 were calculated, in a supercell of 64 atoms whose images lie 10.3 Å apart. There, at one mean-value k-point, away from Γ, VASP relaxed 35 defect structures with PBEsol, and then, with r²SCAN, the best at each charge that the defect held. A relaxation stops, often at its first step in the second functional, once it is predicted to gain under 4 meV more in the first or 8 meV in the second, and that gain is counted. One that runs out of steps may have up to 50 meV left. The size correction (after Kumagai and Oba) uses a static permittivity of 7.9 to 9.8 by axis.", "Where Fe has a partly filled d or f shell, its levels are less sure, since its structures and spins come from semilocal functionals, and a hybrid too can misplace such a shell.", "An electron that might trap itself beside it wasn't sought. Only the nearest neighbours are listed, so longer bonds may be left out.", "The remaining notes are on the crystal's structure and ground state.", "The gap in r²SCAN is typically 20 to 30% too narrow, by our tests."], "caution": "Some of these results are doubtful; see the notes after them.", "values": {"host_band_gap_eV": 2.64, "stable_charges": [1, 0], "transition_levels": [{"charges": "+1/0", "above_valence_band_eV": 1.92, "below_conduction_band_eV": 0.72}]}, "structure": {"cell": {"a": 6.55, "b": 5.872, "c": 5.34}, "sites": [["Mg", "4b", 0.2497, 0.1658, 0], ["Ga", "2a", 0, 0.3377, 0.4949], ["Sb", "2a", 0, 0.6579, 0.9945], ["N", "2a", 0, 0.3436, 0.1298], ["N", "2a", 0, 0.6499, 0.6212], ["N", "4b", 0.2482, 0.1757, 0.6063]], "relaxed_in": "r²SCAN", "starting_structure": "a calculated one from the Alexandria database"}, "ground_state": {"method": "r²SCAN", "program": "our DFT code", "energy_above_hull_meV_per_atom": 0, "magnetic_order": "none"}, "notes_on_the_results": {"notes": ["VASP then ran HSE06 on five of the defect's structures and on the perfect cell, with the atoms held. Those are the states that were stable in r²SCAN or might become so, with any other spin that lay lowest in PBEsol but that neither of the two could hold, and the hybrid hasn't tested any other charge. The valence-band top is the perfect cell's highest level, moved by r²SCAN's step from its k-point to the true top, and the gap of 2.6 eV is HSE06's by our DFT code. These values leave out spin–orbit coupling, which hardly changes the ground state's gap.", "As the Fermi level rises through the gap, the defect's charge goes from +1 to 0. (+1/0) lies 1.92 eV above the valence-band top and 0.72 eV below the conduction-band bottom. No negative state was found to be stable in the gap.", "Counting from the valence-band top, the study from r²SCAN's energies, in the same gap, has (+2/+1) at 0.14 eV; (+1/0) at 2.24 eV.", "At a charge of 0, with four unpaired electrons and 95% of the atoms' spin on one Fe, it has 4 N at 2.02 to 2.07 Å, where Mg had 4 N at 2.06 to 2.10 Å. At a charge of +1, with five unpaired electrons and 87% of the atoms' spin on one Fe, it has 4 N at 1.99 Å, where Mg had 4 N at 2.06 to 2.10 Å.", "In HSE06 some of the charge is in a band at a charge of −2, so that state is left out.", "HSE06 often makes so wide a gap too narrow, by a few tenths of an eV or, in the widest, by over 2 eV, so levels may lie further from one edge or both than is given, and one just inside the true gap may be missed."]}, "run_times": {"this_property": ["Our DFT code, r²SCAN single point (16 atoms, 48 k-points): 5 s on 4 vCPUs (AMD EPYC 9R45).", "Our DFT code, HSE06 single point with band energies (16 atoms, 54 k-points, bands at 2 k-points): 60 s on 16 vCPUs (AMD EPYC).", "Our DFT code, r²SCAN single point with band energies (16 atoms, 108 k-points, bands at 4 k-points): 16 s on 4 vCPUs (AMD EPYC).", "Our DFT code, r²SCAN DFPT Γ-point phonons, permittivity and Born charges with their ground state (16 atoms, 72 k-points, 336-point k-mesh for the density and further k-points of its own for the field's response): 1.8 min on 16 vCPUs (AMD EPYC).", "pydefect, finite-size charge corrections, 43 runs: 2 to 4 s each on 4 vCPUs, summing to 92 s.", "Its runs, timed or not, include those on the perfect crystal, and the semilocal search for the defect's structures."]}}